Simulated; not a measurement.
{"formula": "CaTe2O5", "space_group": "P2_1/c", "property": "relaxed structure and ground state", "method": {"name": "r²SCAN", "program": "dft", "spin_orbit_shift_from": {"band gap": "r²SCAN+SOC", "formation energy": "r²SCAN+SOC"}, "in_general": "The crystal is relaxed with density functional theory in a plane-wave PAW code, using r²SCAN, a meta-GGA functional, with spin. DFT starts from a learned potential's guess (PET-MAD or PET-OMat) where that lies near the starting structure, and from the starting structure too where the guess goes far. A few collinear magnetic orders are tried wherever a moment survives, and the relaxation keeps the starting symmetry unless such an order lowers it. All this is at 0 K, for perfectly ordered crystals, without zero-point energy, spin–orbit coupling, a Hubbard U or long-range dispersion forces."}, "values": {"volume_Å3_per_atom": 17.09, "density_g_per_cm3": 4.56, "formation_energy_eV_per_atom": -1.757, "cohesive_energy_eV_per_atom": 4.36, "band_gap_eV": 3.89, "least_direct_gap_eV": 3.97, "formation_energy_with_spin_orbit_eV_per_atom": -1.744, "band_gap_with_spin_orbit_eV": 3.88, "magnetic_order": "none"}, "structure": {"cell": {"a": 9.469, "b": 5.735, "c": 11.093, "beta": 114.76}, "sites": [["Ca", "4e", 0.0221, 0.2012, 0.1396], ["Te", "4e", 0.2612, 0.6809, 0.2215], ["Te", "4e", 0.3492, 0.143, 0.4901], ["O", "4e", 0.1171, 0.6428, 0.5866], ["O", "4e", 0.1391, 0.511, 0.2855], ["O", "4e", 0.2043, 0.522, 0.8453], ["O", "4e", 0.2253, 0.0883, 0.5977], ["O", "4e", 0.4779, 0.6066, 0.0909]], "relaxed_in": "r²SCAN", "starting_structure": "a measured one from the Crystallography Open Database", "before_relaxation": {"space_group": "P2_1/c", "cell": {"a": 9.382, "b": 5.709, "c": 11.132, "beta": 115.11}, "sites": [["Ca", "4e", 0.0191, 0.2031, 0.139], ["Te", "4e", 0.264, 0.678, 0.2205], ["Te", "4e", 0.3491, 0.1447, 0.4904], ["O", "4e", 0.1183, 0.6442, 0.5884], ["O", "4e", 0.1455, 0.5105, 0.2882], ["O", "4e", 0.203, 0.5176, 0.8467], ["O", "4e", 0.2264, 0.0903, 0.5982], ["O", "4e", 0.4774, 0.6062, 0.0903]]}}, "measured": ["Measured at an unlisted temperature: a = 9.382 Å, b = 5.709 Å, c = 11.132 Å and β = 115.11° (Weil and Stöger, Acta Crystallographica C, 2008; COD 2016767). The relaxed volume is 1.3% larger. In the measured cell, the relaxed fractional coordinates put every atom within 0.06 Å of its measured place."], "notes_on_the_results": {"notes": ["Relaxed CaTe₂O₅: space group P2_1/c, 32 atoms in the primitive cell, 17.09 Å³ per atom, 4.56 g/cm³", "Neighbours: Ca has 7 O at 2.30 to 2.73 Å. Te1 has 4 O (3 at 1.85 to 2.00 and 1 at 2.39 Å). Te2 has 4 O at 1.87 to 2.18 Å. O1 and O2 have 1 Te at 1.85 to 1.87 Å and 2 Ca at 2.30 to 2.35 Å. O3 has 2 Te at 1.87 and 2.39 Å and 2 Ca at 2.55 and 2.73 Å. O4 has 2 Te at 2.00 and 2.02 Å (124° apart) and 1 Ca at 2.47 Å. O5 has 2 Te at 1.91 and 2.18 Å (104° apart). The shortest Ca–Ca distance is 3.74 Å.", "Formation energy: −1.757 eV per atom, from fcc Ca (space group Fm-3m), trigonal Te (space group P3_121) and O₂ molecules.", "Magnetism: no moments survive from a start with parallel spins.", "Band gap (r²SCAN): 3.89 eV, indirect, from a point near k = (0.5, 0.24, 0) to Γ. The least direct gap is 3.97 eV, at Γ. Here k is in the reciprocal axes of the conventional cell.", "Band gap in r²SCAN, with spin–orbit coupling: 3.88 eV, against 3.89 eV without it. With it the least direct gap is 3.95 eV.", "In r²SCAN the coupling raises the formation energy by 0.013 eV per atom, to −1.744."]}, "run_times": {"this_calculation": ["The learned potential PET-MAD, first guess at the structure, which DFT may not use (32 atoms): 17 s on 4 vCPUs (AMD EPYC).", "r²SCAN single point, 2 runs (32 atoms): 14 s (80 k-points) and 27 s (16 k-points, spin-polarised) on 16 vCPUs.", "r²SCAN single point (32 atoms, 12 k-points): 12 s on 4 vCPUs (Intel Xeon).", "r²SCAN relaxation (32 atoms, 16 k-points, 8 steps): 57 s on 16 vCPUs (AMD EPYC).", "r²SCAN single point with band energies, 3 runs (32 atoms, 16 k-points): from 11 s (bands at 15 k-points) to 23 s (bands at 56 k-points) on 16 vCPUs (AMD EPYC), summing to 46 s.", "r²SCAN+SOC single point with band energies (32 atoms, 12 k-points, bands at 14 k-points): 31 s on 16 vCPUs (AMD EPYC).", "Together these used 49 vCPU-minutes."]}}